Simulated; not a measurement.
{"property": "formation energy and charge levels of a defect in a 2D semiconductor or insulator", "host": "monolayer MoSe₂ (2H)", "formula": "MoSe2", "defect": "Cl on a site of Se beside Cl on a site of Se in the same plane of atoms", "symbol": "Cl_Se–Cl_Se", "series": ["Atoms on a site of Se, beside another of the same in the same plane of atoms, in monolayer MoSe₂, with what is put in changing", "Monolayers with Cl on the site of an anion beside Cl on the site of an anion in the same plane of atoms, with the host changing"], "method": "Plane-wave PAW DFT in our DFT code, on a free-standing monolayer that repeats only in its plane, with no symmetry and no vibrations. r²SCAN+rVV10 made 71 rough relaxations in a cell of 48 sites at one k-point, from different sites, remade bonds, random moves and net spins, and from the lowest neutral shapes among 120 relaxations in a learned potential. The search had no starts from the learned potential PET-MAD. In 3,051 other cases its starts gave a neutral form over 0.1 eV (4% of a typical gap) below the other first starts' in 1.0%, and such a form of another defect in 2.4%. That test covered only neutral states. r²SCAN+rVV10 relaxed the lowest few at each charge in the main cell of 108 sites at Γ, and HSE06, which has no dispersion here, relaxed the lowest few of those, and each charge's shape at the next. r²SCAN+rVV10 also tried HSE06's lowest. rev-vdW-DF2 relaxed only r²SCAN+rVV10's lowest, or failing that HSE06's. Each of these three functionals has its own lattice, which is held. Forces were brought under 0.025 eV/Å. The charges from −2 to +2 were tried. The screened hybrid is a single point on HSE06's structure. It is r²SCAN with a share of exact exchange that follows the sheet's calculated screening, from 6% at short range to 100% at long range. Spin–orbit coupling is only in the values that name it, which are single points with any moment along the normal. Each listed charge's lowest state in the main cell was tested by our DFT code's search for lower electronic states. A charged cell is corrected to a lone defect by our own form of the dielectric-slab correction (after Komsa and others, Phys. Rev. X 4, 031044), with r²SCAN+rVV10's static polarisabilities and the far atoms' potentials. The large cell has 243 sites.", "lab_check_and_known_error": "This kind missed its lab check for levels, sites and ionisation energies, and passed it for the type of doping. The levels were measured by tunnelling in Mo and W dichalcogenides on substrates, while these sheets are free, and are themselves uncertain by 0.1 to 0.35 eV. With spin–orbit shifts added, HSE06's one-electron levels missed 21 measured depths by 0.30 eV on average (14% of the gap, against a mark of 10%), mostly by being shallower, and ordered 87% of clearly different pairs rightly. Its charge transition levels missed 12 by 0.29 eV (15%), the screened hybrid's by 0.27 (14%), and both ordered only 55% rightly. HSE06 had the measured type of doping in 24 of 26 cases, and the site, shape or spin in 10 of 14, some of them measured on thicker crystals, and two hosts' ionisation energies missed by 3% on average. Before doubtful measurements were set aside those were 25 of 29, 10 of 15 and, for three hosts, 6%. No formation energy was checked against a measurement. In r²SCAN+rVV10, and mostly in Mo and W dichalcogenides, a cell about twice as large moved formation energies and levels by 0.02 eV on average (under 1% of the mean energy or gap), though a shallow carrier's can move by 0.2. In that functional VASP repeated 49 formation energies to 0.02 eV on average (0.7% of their mean size), and 99 levels to under 0.01 eV (0.3% of the gap). In 59 cases from across this kind, a search with three times the starts found an HSE06 state that was over 0.1 eV lower (4% of a typical gap) at 10 of 195 charges, by up to 0.85 eV, though at none in a Mo or W dichalcogenide.", "definitions": "A defect counts as named while its guests stay near their sites and no other atom leaves its own by most of a bond. Other defects of the same atoms, such as swaps, weren't searched in full. Charge transition levels are thermodynamic, between the lowest shapes and spins found at each charge, and include the weakly screened energy of charging a sheet in vacuum. Of the band gaps, only the screened hybrid's and G₀W₀'s have that energy too, so a level just beyond another method's edge (a negative depth) can be inside a free sheet's gap. The screened hybrid's depths can be a few tenths of an eV too large, as its gap is mostly wider than G₀W₀'s and lacks spin–orbit coupling. A substrate or a dielectric would narrow the gap, and make donors and acceptors shallower. A carrier spreads over the cell if its mean weight on the outer half of the atoms is over 60% of that on all. A charge that is only such a carrier isn't counted, and a method that doesn't hold a charge has no value for its levels. A defect that is positive at mid-gap acts as a donor, and one that is negative as an acceptor, while a neutral one may still be a deep trap. There two charges are given where a level lies within 0.1 eV, and a neutral defect's spread carrier counts as given up. The screening length is 2π times the in-plane polarisability. One-electron levels are Kohn–Sham eigenvalues above that method's valence band, aligned by the far atoms with no charge correction. They're among the ten bands on either side of the last filled one, less those that spread over the cell. Without spin or spin–orbit coupling each holds two electrons. HSE06's solid reservoirs have r²SCAN+rVV10's cells, which are scaled to its own minimum unless they hold layers, chains or molecules. In a limit that is rich in one of the host's elements, the monolayer sets the other's, and no further compound is considered. A method in which the monolayer is unstable against its elements has no such limits. Heights count from the bent sheet, and nearest atoms are in Å from the defect's middle, with z along the normal. Moments are Hirshfeld's. A small v is a vacancy.", "notes": ["Cl_Se–Cl_Se(-1) has another spin within 0.05 eV in HSE06, so its spin is undecided.", "In HSE06 the level to the charge -2 lies well inside the conduction band, and isn't listed."], "host_values": {"lattice_constants_Å": {"HSE06": [3.281], "r²SCAN+rVV10": [3.304], "rev-vdW-DF2": [3.304]}, "bonds_in_HSE06_Å": {"Mo–Se": [2.51]}, "band_gap_eV": {"HSE06": 1.98, "screened hybrid": 2.44, "r²SCAN+rVV10": 1.57, "rev-vdW-DF2": 1.49, "r²SCAN+rVV10 with spin–orbit coupling": 1.46, "G₀W₀ from r²SCAN, on HSE06's structure": 2.18}, "valence_band_from_the_vacuum_eV": {"HSE06": -5.72, "screened hybrid": -5.99, "r²SCAN+rVV10": -5.58, "rev-vdW-DF2": -5.53, "r²SCAN+rVV10 with spin–orbit coupling": -5.48}, "static_screening_length_in_r²SCAN+rVV10_Å": 49.5, "carriers_trapped_by_the_perfect_sheet": {"about": "In the same cells and methods, the sheet with no defect was searched for a pair of holes or of electrons that traps itself, from joined atoms and broken bonds, and in HSE06 for a single carrier, from a few distortions. A positive depth means that they are lower trapped than in the band, and a negative one that the state is metastable. No barrier to trapping was calculated, and none of this was checked against a measurement.", "states": [{"carriers": "an electron", "structure_in_HSE06": "No bond is made or broken. The largest moment is 0.53 μB, on Mo.", "transition": "(0/-1)", "below_the_conduction_band_eV": {"HSE06": -0.29, "screened hybrid": -0.07}}]}, "formation_energy_eV_per_formula_unit": {"HSE06": -2.31, "r²SCAN+rVV10": -2.05, "rev-vdW-DF2": -1.85}}, "formation_energy_when_neutral_eV": {"from Cl₂ gas and solid Se (P3_121)": {"HSE06": 1.69, "r²SCAN+rVV10": 1.0, "rev-vdW-DF2": 1.25, "r²SCAN+rVV10 in the large cell": 1.01}, "on the two limits": "They are lower bounds, since a guest's own compounds with the host's elements may form first, which can raise them by several eV.", "Mo-rich, with Cl from Cl₂ gas": {"HSE06": -0.62, "r²SCAN+rVV10": -1.04, "rev-vdW-DF2": -0.6}, "Se-rich, with Cl from Cl₂ gas": {"HSE06": 1.69, "r²SCAN+rVV10": 1.0, "rev-vdW-DF2": 1.25}}, "energy_to_part_it_into_its_two_neutral_defects_eV": {"HSE06": 0.38, "r²SCAN+rVV10": 0.36, "rev-vdW-DF2": 0.26}, "charge_with_the_Fermi_level_at_mid_gap": {"HSE06": "+1 or 0", "screened hybrid": "+1 or 0", "r²SCAN+rVV10": "+1 or 0", "rev-vdW-DF2": "+1"}, "charges_stable_within_the_gap": {"HSE06": [2, 1, 0], "screened hybrid": [2, 1, 0, -1]}, "charge_transition_levels": [{"transition": "(+2/+1)", "from_the_vacuum_eV": {"HSE06": -5.46, "screened hybrid": -5.46, "r²SCAN+rVV10": -5.48, "rev-vdW-DF2": -5.44, "r²SCAN+rVV10 with spin–orbit coupling": -5.47, "r²SCAN+rVV10 in the large cell": -5.49}, "above_the_valence_band_eV": {"HSE06": 0.26, "screened hybrid": 0.53, "r²SCAN+rVV10": 0.1, "rev-vdW-DF2": 0.09, "r²SCAN+rVV10 with spin–orbit coupling": 0.01, "r²SCAN+rVV10 in the large cell": 0.09}, "below_the_conduction_band_eV": {"HSE06": 1.71, "screened hybrid": 1.91, "r²SCAN+rVV10": 1.47, "rev-vdW-DF2": 1.4, "r²SCAN+rVV10 with spin–orbit coupling": 1.46, "r²SCAN+rVV10 in the large cell": 1.48}}, {"transition": "(+1/0)", "from_the_vacuum_eV": {"HSE06": -4.74, "screened hybrid": -4.72, "r²SCAN+rVV10": -4.74, "rev-vdW-DF2": -4.62, "r²SCAN+rVV10 with spin–orbit coupling": -4.74, "r²SCAN+rVV10 in the large cell": -4.74}, "above_the_valence_band_eV": {"HSE06": 0.98, "screened hybrid": 1.26, "r²SCAN+rVV10": 0.84, "rev-vdW-DF2": 0.91, "r²SCAN+rVV10 with spin–orbit coupling": 0.74, "r²SCAN+rVV10 in the large cell": 0.84}, "below_the_conduction_band_eV": {"HSE06": 0.99, "screened hybrid": 1.17, "r²SCAN+rVV10": 0.73, "rev-vdW-DF2": 0.58, "r²SCAN+rVV10 with spin–orbit coupling": 0.72, "r²SCAN+rVV10 in the large cell": 0.73}}, {"transition": "(0/-1)", "from_the_vacuum_eV": {"HSE06": -3.74, "screened hybrid": -3.72, "r²SCAN+rVV10": -3.78, "rev-vdW-DF2": -3.78, "r²SCAN+rVV10 with spin–orbit coupling": -3.78, "r²SCAN+rVV10 in the large cell": -3.76}, "above_the_valence_band_eV": {"HSE06": 1.98, "screened hybrid": 2.26, "r²SCAN+rVV10": 1.8, "rev-vdW-DF2": 1.75, "r²SCAN+rVV10 with spin–orbit coupling": 1.7, "r²SCAN+rVV10 in the large cell": 1.82}, "below_the_conduction_band_eV": {"HSE06": -0.01, "screened hybrid": 0.17, "r²SCAN+rVV10": -0.23, "rev-vdW-DF2": -0.26, "r²SCAN+rVV10 with spin–orbit coupling": -0.24, "r²SCAN+rVV10 in the large cell": -0.25}}], "agreement_of_the_methods": "HSE06, r²SCAN+rVV10 and rev-vdW-DF2 agree on the sign of the formation energy from the elements, and span 0.69 eV, or 41% of the largest. HSE06, screened hybrid, r²SCAN+rVV10 and rev-vdW-DF2 agree on its charge at mid-gap, though a level lies close to there. From the vacuum, the 4 functionals' (+2/+1) levels span 0.04 eV, or 2% of HSE06's gap. From the vacuum, the 4 functionals' (+1/0) levels span 0.12 eV, or 6% of HSE06's gap. From the vacuum, the 4 functionals' (0/-1) levels span 0.06 eV, or 3% of HSE06's gap.", "states": [{"charge": 2, "method": "HSE06", "net_spin_μB": 0, "structure": "One Cl lies 0.10 Å inwards from a site of Se, with 3 Mo at 2.45 Å. One Cl lies 0.10 Å inwards from a site of Se, with 3 Mo at 2.45 Å. The two sites are 3.28 Å apart, in one plane of atoms. The Cl and the other Cl are 3.28 Å apart.", "Bader_charges_e": ["Cl -0.55", "Cl -0.55"], "one_electron_levels_in_the_gap_eV": {"HSE06": ["1.67: empty, 75% on Mo, 20% on Se, 6% on Cl", "1.72: empty, 70% on Mo, 21% on Se, 10% on Cl", "1.81 (×2): empty, 71% on Mo, 24% on Se, 6% on Cl"], "r²SCAN+rVV10 with spin–orbit coupling": ["1.11 (×2): empty", "1.14 (×2): empty", "1.25 (×2): empty", "1.29 (×2): empty"]}, "charge_correction_eV": 2.86, "nearest_atoms": ["Cl 0.82 -1.42 1.55", "Cl -0.82 1.42 1.55", "Mo 2.45 -0.47 0.00", "Mo 0.82 2.35 -0.01", "Mo -0.82 -0.47 -0.01", "Mo -2.46 2.37 0.00", "Mo 0.82 -3.32 0.00", "Se -0.83 1.41 -1.66", "Se 0.81 -1.43 -1.66", "Se 4.10 -1.41 1.65", "Se -2.46 -1.42 1.65", "Se 0.82 4.26 1.65", "Se 2.46 1.42 1.65", "Se 2.46 -4.27 1.65", "Se -2.46 4.26 1.65", "Se -4.10 1.43 1.66", "Se -0.81 -4.27 1.66"]}, {"charge": 1, "method": "HSE06", "net_spin_μB": 1, "structure": "One Cl lies 0.11 Å sideways from a site of Se, with 3 Mo at 2.46, 2.48 and 2.70 Å. One Cl lies 0.06 Å inwards from a site of Se, with 3 Mo at 2.45, 2.47 and 2.51 Å. The two sites are 3.28 Å apart, in one plane of atoms. The Cl and the other Cl are 3.37 Å apart.", "largest_moments_μB": ["Mo 0.82", "Mo 0.12", "Cl 0.08", "Mo -0.07"], "Bader_charges_e": ["Cl -0.58", "Cl -0.56"], "one_electron_levels_in_the_gap_eV": {"HSE06": ["0.58: up, filled, 68% on Mo, 18% on Se, 14% on Cl", "1.81: up, empty, 77% on Mo, 18% on Se, 5% on Cl", "1.95: up, empty, 63% on Mo, 30% on Se, 7% on Cl"], "r²SCAN+rVV10 with spin–orbit coupling": ["0.75: filled", "1.27: empty", "1.41 (×2): empty"]}, "charge_correction_eV": 0.72, "nearest_atoms": ["Cl 0.86 -1.45 1.67", "Cl -0.86 1.45 1.57", "Mo 0.76 2.37 0.00", "Mo 2.39 -0.47 0.02", "Mo -2.51 2.39 -0.01", "Mo 0.77 -3.31 0.02", "Mo -0.89 -0.42 -0.10", "Se 4.06 -1.41 1.66", "Se 2.41 -4.26 1.67", "Se -2.49 -1.39 1.59", "Se 0.77 4.27 1.65", "Se 2.40 1.43 1.65", "Se -2.52 4.27 1.65", "Se -0.89 1.47 -1.70", "Se -4.15 1.43 1.63", "Se -0.88 -4.26 1.66", "Se 0.75 -1.42 -1.65"]}, {"charge": 0, "method": "HSE06", "net_spin_μB": 2, "structure": "One Cl lies 0.07 Å sideways from a site of Se, with 3 Mo at 2.48 (×2) and 2.76 Å. One Cl lies 0.07 Å sideways from a site of Se, with 3 Mo at 2.48 (×2) and 2.76 Å. The two sites are 3.29 Å apart, in one plane of atoms. The Cl and the other Cl are 3.32 Å apart.", "largest_moments_μB": ["Mo 1.53", "Mo 0.10", "Mo 0.09", "Cl 0.08", "Cl 0.08"], "Bader_charges_e": ["Cl -0.59", "Cl -0.59"], "one_electron_levels_in_the_gap_eV": {"HSE06": ["0.56: up, filled, 67% on Mo, 19% on Se, 14% on Cl", "0.72: up, filled, 70% on Mo, 23% on Se, 6% on Cl", "0.09: down, filled, 73% on Mo, 25% on Se"], "r²SCAN+rVV10 with spin–orbit coupling": ["0.73: filled", "0.80: filled"]}, "nearest_atoms": ["Cl 0.83 -1.44 1.61", "Cl -0.83 1.44 1.61", "Mo 0.76 -3.33 0.00", "Mo -2.50 2.32 0.00", "Mo 2.46 -0.46 0.01", "Mo 0.83 2.36 0.01", "Mo -1.08 -0.62 -0.20", "Se 4.06 -1.45 1.66", "Se 0.78 4.24 1.66", "Se -2.51 4.21 1.65", "Se 2.39 -4.28 1.65", "Se 0.78 -1.43 -1.66", "Se -0.84 1.39 -1.66", "Se -4.15 1.35 1.62", "Se -0.90 -4.27 1.62", "Se 2.44 1.41 1.67", "Se -2.56 -1.48 1.61"]}, {"charge": -1, "method": "HSE06", "net_spin_μB": 3, "structure": "One Cl lies 0.08 Å sideways from a site of Se, with 3 Mo at 2.49 (×2) and 2.78 Å. One Cl lies 0.10 Å sideways from a site of Se, with 3 Mo at 2.52, 2.56 and 2.74 Å. The two sites are 3.28 Å apart, in one plane of atoms. The Cl and the other Cl are 3.34 Å apart.", "largest_moments_μB": ["Mo 1.54", "Mo 0.69", "Mo 0.65", "Mo -0.25", "Cl 0.12", "Mo -0.08", "Cl 0.08"], "Bader_charges_e": ["Cl -0.60", "Cl -0.62"], "one_electron_levels_in_the_gap_eV": {"HSE06": ["0.66: up, filled, 67% on Mo, 19% on Se, 14% on Cl", "0.78: up, filled, 70% on Mo, 23% on Se, 7% on Cl", "1.12: up, filled, 71% on Mo, 25% on Se", "0.29: down, filled, 71% on Mo, 26% on Se"], "r²SCAN+rVV10 with spin–orbit coupling": ["0.01: filled", "0.17: filled", "0.82: filled", "0.87: filled", "1.23: filled"]}, "charge_correction_eV": 0.72, "nearest_atoms": ["Cl 0.83 -1.45 1.62", "Cl -0.83 1.45 1.61", "Mo 0.76 -3.33 0.00", "Mo 2.46 -0.48 0.02", "Mo 0.90 2.35 0.01", "Mo -2.62 2.26 -0.02", "Mo -1.11 -0.61 -0.19", "Se -2.53 4.18 1.62", "Se 0.78 4.24 1.66", "Se 4.06 -1.46 1.67", "Se 2.38 -4.29 1.66", "Se -0.86 1.42 -1.64", "Se 0.76 -1.42 -1.64", "Se -0.91 -4.27 1.63", "Se 2.46 1.38 1.69", "Se -2.58 -1.48 1.61", "Se -4.21 1.32 1.65"], "next_states_found": [{"higher_by_eV": {"HSE06": 0.01}, "net_spin_μB": 1, "structure": "One Cl lies 0.08 Å sideways from a site of Se, with 3 Mo at 2.49 (×2) and 2.79 Å. One Cl lies 0.10 Å sideways from a site of Se, with 3 Mo at 2.52, 2.54 and 2.73 Å. The two sites are 3.28 Å apart, in one plane of atoms. The Cl and the other Cl are 3.37 Å apart. Its moments are opposed (a broken-symmetry state), so this isn't a true gap between multiplets."}]}], "run_times": ["r²SCAN+rVV10 single point in our DFT code (48 atoms): 16 s on 4 vCPUs (AMD EPYC).", "r²SCAN+rVV10 rough relaxations of the search, up to eight in turn, in our DFT code, 17 runs (48 atoms): 42 to 2,087 s each on 4 vCPUs (AMD EPYC 9755).", "relaxations with a learned potential, and not DFT (48 atoms): 8 s on one shared H100.", "r²SCAN+rVV10 single point in our DFT code, 7 runs (108 atoms): 37 to 164 s each on 16 vCPUs (AMD EPYC, AMD EPYC 9755).", "r²SCAN+rVV10 relaxation in our DFT code, 11 runs (108 atoms): 72 to 407 s each on 16 vCPUs (AMD EPYC 9755, Intel Xeon 6975P-C).", "HSE06 single point in our DFT code (108 atoms): 18 s on one H200.", "HSE06 relaxation in our DFT code, 14 runs (108 atoms): 12 to 38 s each on one H100.", "HSE06 search for a lower electronic state in our DFT code, 6 runs (108 atoms): 45 to 310 s each on one H100.", "r²SCAN+rVV10 search for a lower electronic state in our DFT code, 7 runs (108 atoms): 449 to 1,041 s each on 16 vCPUs (AMD EPYC 9755, Intel Xeon 6975P-C, Intel Xeon Platinum 8488C).", "screened hybrid single point in our DFT code (108 atoms): 23 s on one H200.", "screened hybrid single point with a search for a lower electronic state in our DFT code, 5 runs (108 atoms): 47 to 125 s each on one H100.", "rev-vdW-DF2 single point in our DFT code (108 atoms): 30 s on 16 vCPUs (AMD EPYC).", "rev-vdW-DF2 relaxation with a search for a lower electronic state in our DFT code, 5 runs (108 atoms): 107 to 457 s each on 16 vCPUs (AMD EPYC 9755).", "r²SCAN+rVV10 spin–orbit single point in our DFT code (108 atoms): 14 s on one H200.", "r²SCAN+rVV10 spin–orbit single point with a search for a lower electronic state in our DFT code, 5 runs (108 atoms): 20 to 61 s each on one H100.", "r²SCAN+rVV10 single point in our DFT code (243 atoms): 17 s on one H200.", "r²SCAN+rVV10 relaxation in our DFT code, 5 runs (243 atoms): 17 to 36 s each on one H100."]}